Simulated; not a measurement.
{"formula": "Bi3O4Cl", "space_group": "C2/c", "property": "the band gap in the modified Becke–Johnson potential, a semilocal stand-in for a hybrid", "method": {"name": "the mBJ potential, starting from the crystal as relaxed in r²SCAN", "program": "VASP 6.6.1", "run_in": "mBJ", "in_general": "Tran and Blaha's potential (2009) is made for gaps. It is self-consistent on the ground state's structure and magnetic order, without spin–orbit coupling. In our tests against measured gaps, it erred by 0.2 eV without bias for 29 common s–p semiconductors, where r²SCAN was 0.55 too low. mBJ averaged 0.7 too low for wide-gap insulators, 0.4 for empty d shells and 1.3 for copper(I). Open d shells can be far off. VASP gives the potential and its levels, and our own scripts find the band edges.", "caveats": ["The authors of mBJ fitted its two parameters to the measured band gaps of 23 solids, and this crystal may have been among them."]}, "values": {"band_gap_in_mBJ_in_eV": 3.49, "excess_of_the_least_direct_gap_over_the_band_gap_in_mBJ_in_eV": 0.06}, "structure": {"cell": {"a": 19.452, "b": 5.692, "c": 5.73, "beta": 105.69}, "sites": [["Bi", "4e", 0, 0.704, 0.25], ["Bi", "8f", 0.1455, 0.2051, 0.4365], ["O", "8f", 0.0648, 0.4312, 0.4829], ["O", "8f", 0.0927, 0.039, 0.1082], ["Cl", "4c", 0.25, 0.25, 0]], "relaxed_in": "r²SCAN", "starting_structure": "a measured one from the Crystallography Open Database"}, "notes_on_the_results": {"notes": ["Band gap in mBJ, by VASP, on the structure that r²SCAN gave: 3.49 eV, indirect, from the zone-boundary point k = (0.5, 0.5, 0) to the zone-boundary point k = (1, 0, 0). The least direct gap is 3.55 eV, at the zone-boundary point k = (1, 0, 0). Here k is in the reciprocal axes of the conventional cell.", "The potential's strength c, which follows from the cell's mean of |∇ρ|/ρ, is 1.36. Becke and Johnson's own potential has c = 1.", "Band gap in r²SCAN itself, by our DFT code in the ground state: 3.00 eV, indirect, from the zone-boundary point k = (0.5, 0.5, 0) to the zone-boundary point k = (1, 0, 0)."]}, "run_times": {"this_calculation": ["VASP, mBJ ground state and band-edge search (16 atoms, 36 k-points): 8.1 min on 16 vCPUs (Intel Xeon)."]}}